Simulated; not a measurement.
{"formula": "Ni2PdSe2", "space_group": "I4/mmm", "property": "electric field gradients and quadrupole couplings", "method": {"name": "r²SCAN", "program": "our DFT code", "known_error": "In our tests on 74 crystals, none a known magnet or with a U, 83 quadrupole couplings lay typically 10% from the measured ones, but small ones can be far off, and in four salts with nearly degenerate d orbitals Fe's Mössbauer splittings were mostly 1.6 to 3 times too large."}, "notes": ["The gradients are for atoms at rest. Vzz is the tensor's principal value of largest size. A coupling is the size of eQVzz/h, for the isotope's tabulated quadrupole moment Q (Stone, IAEA, INDC(NDS)-0833, 2021). A site's number counts its element's sites in the structure's order.", "The gradient at Ni is less sure than the known error says. In our repeats of gradients over 0.3 × 10²¹ V/m² that passed our other checks, our DFT code's and VASP's sizes differed by over a quarter at 17 of 48 sites of Ni and 12 of 44 of Ir, against 4% of all others.", "The gradients are those of the magnetic state, whose order, uneven filling of the orbitals or slight distortion can give a site a gradient or an asymmetry that the structure's symmetry forbids. Where it makes a site's atoms differ, the largest is given. An NQR line leaves out the hyperfine field of that order, which would split it."], "caution": "Some of these results are doubtful; see the notes after them.", "structure": {"cell": {"a": 10.486, "c": 5.692}, "sites": [["Ni", "16k", 0.1527, 0.6527, 0.25], ["Pd", "2a", 0, 0, 0], ["Pd", "2b", 0, 0, 0.5], ["Pd", "4c", 0, 0.5, 0], ["Se", "8h", 0.3296, 0.3296, 0], ["Se", "8i", 0.246, 0, 0]], "relaxed_in": "r²SCAN", "starting_structure": "a calculated one from the Materials Project"}, "values": {"sites": {"Ni": {"Vzz_1e21_V_per_m2": 2.98, "asymmetry": 0.54, "Vzz_axis": "at 42° to its shortest bond (to Se)", "isotope": "61Ni", "quadrupole_coupling_size_MHz": 11.7, "highest_NQR_line_MHz": 6.11}, "Pd1": {"Vzz_1e21_V_per_m2": null}, "Pd2": {"Vzz_1e21_V_per_m2": null}, "Pd3": {"Vzz_1e21_V_per_m2": null}, "Se1": {"Vzz_1e21_V_per_m2": -2.36, "asymmetry": 0.16}, "Se2": {"Vzz_1e21_V_per_m2": 8.88, "asymmetry": 0.57}}}, "ground_state": {"method": "r²SCAN", "program": "our DFT code", "energy_above_hull_meV_per_atom": 19, "magnetic_order": "antiferromagnetic", "kind_of_order_is_decided_in_this_method": false}, "notes_on_the_results": {"notes": ["In 10²¹ V/m², Vzz comes out as −5.16 (asymmetry 0.00) at Pd1, −4.2 (asymmetry 0.00) at Pd2 and −6.26 (asymmetry 0.68) at Pd3. That isn't given as a value, since it's what is left of large parts that cancel, on which our codes have disagreed.", "By Löwdin's projections, Ni's d orbitals hold 8.84 electrons, and dxy + dx²−y² − (dxz + dyz)/2 − dz² is +0.08, with z along the axis of Vzz. These counts move charge from anions to cations, so they compare only between sites with like neighbours, and to about 0.03 electron. A positive imbalance makes Vzz more positive, but uneven p orbitals, which aren't counted, often outweigh it.", "At Se1 and Se2, a coarser mesh of k-points may change the gradient by up to a quarter, or by 0.04 × 10²¹ V/m² where it is small.", "The remaining notes are on the crystal's structure and ground state.", "The magnetic order is undecided, since the lowest states are too close to rank with confidence. DFT often gives a metal weak moments that the real one lacks, so this one's may not be real."]}, "run_times": {"this_property": ["Our DFT code, r²SCAN single point with electric field gradients, 2 runs (40 atoms, spin-polarised): 2.5 min (80 k-points) and 2.9 min (160 k-points) on 16 vCPUs (AMD EPYC).", "Our DFT code, r²SCAN single point (40 atoms, 160 k-points, spin-polarised): 4.6 min on 16 vCPUs (AMD EPYC).", "Together these used 2.7 vCPU-hours."]}}